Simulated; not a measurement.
{"formula": "CoNi3Si8", "space_group": "Pm-3m", "property": "plasma frequency and Fermi velocity", "method": {"name": "r²SCAN", "program": "The DFT code and BoltzTraP2 26.3.1", "known_error": "In our tests on 28 metals, its plasma frequencies missed the measured ones by 13% in the median and were mostly too high, most of all in the magnets Fe and FeSn, at 1.7 and 2.6 times the measured."}, "notes": ["BoltzTraP2 interpolated the bands from 330 irreducible k-points. The sums over the Fermi surface are at 300 K, without spin–orbit coupling. The plasma frequency is Drude's, unscreened. All electrons are taken to have one mean free path λ, which isn't calculated. Correlations that make electrons heavier are left out."], "structure": {"cell": {"a": 5.351}, "sites": [["Co", "1a", 0, 0, 0], ["Ni", "3c", 0, 0.5, 0.5], ["Si", "8g", 0.2481, 0.2481, 0.2481]], "relaxed_in": "r²SCAN", "starting_structure": "an ordered model of a disordered alloy, made by putting other elements into a structure from the Materials Project or the Crystallography Open Database and relaxing it with the learned potential PET-OMat"}, "values": {"plasma_frequency_eV": 4.79, "rms_fermi_velocity_1e5_m_per_s": 9.11, "resistivity_times_mean_free_path_1e-16_ohm_m2": 21.2}, "ground_state": {"method": "r²SCAN", "program": "dft", "energy_above_hull_meV_per_atom": 0, "magnetic_order": "none"}, "run_times": {"this_property": ["r²SCAN single point with band energies, 2 runs (12 atoms, 500 k-points): 10 s (bands at 28 k-points) and 12 s (bands at 60 k-points) on 4 vCPUs (AMD EPYC).", "r²SCAN single point with band energies, 5 runs (12 atoms, 500 k-points): from 4 s (bands at 140 k-points) to 11 s (bands at 320 k-points) on 16 vCPUs (AMD EPYC), summing to 45 s.", "BoltzTraP2, band interpolation and Boltzmann transport, 4 runs (12 atoms, 5 bands): from 12 s (60 irreducible k-points) to 13 s (330 irreducible k-points) on 4 vCPUs (Intel Xeon), summing to 50 s.", "Together these used 17 vCPU-minutes."]}}